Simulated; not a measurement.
{"formula": "Ba2In5As5", "space_group": "Pnma", "property": "large polarons", "method": {"name": "r²SCAN+rVV10, by Fröhlich's model and Feynman's solution of it, from the band masses, the Born charges and the vibrations at Γ, with the response to a field in r²SCAN", "program": "dft", "known_error": "In our tests on six simple semiconductors and halides, the electrons' coupling lay within 20% of the value that follows from measurements in five (listed by Devreese, arXiv:cond-mat/0004497) and was half of it in CuCl (whose measured phonon we took from memory), and holes, edges of d or f bands and compounds of Pb, Bi or Po weren't tested."}, "notes": ["Spin–orbit coupling is left out. Where an edge is made of the levels of In or As, other than s levels, it can change that carrier's mass severalfold, and the other values change with the mass.", "Masses are in electron masses, at the polar phonons' energy from each band edge, and α is the Fröhlich coupling. The model leaves out short-range forces, which can trap a carrier whatever its α."], "caution": "Some of these results are doubtful; see the notes after them.", "structure": {"cell": {"a": 17.584, "b": 4.295, "c": 18.008}, "sites": [["Ba", "4c", 0.0204, 0.25, 0.1213], ["Ba", "4c", 0.0423, 0.25, 0.631], ["In", "4c", 0.1577, 0.25, 0.312], ["In", "4c", 0.173, 0.25, 0.9418], ["In", "4c", 0.2894, 0.25, 0.6271], ["In", "4c", 0.3115, 0.25, 0.2791], ["In", "4c", 0.3291, 0.25, 0.9721], ["As", "4c", 0.0821, 0.25, 0.4429], ["As", "4c", 0.1036, 0.25, 0.8094], ["As", "4c", 0.3042, 0.25, 0.1259], ["As", "4c", 0.3861, 0.25, 0.5119], ["As", "4c", 0.3935, 0.25, 0.7367]], "relaxed_in": "r²SCAN+rVV10", "starting_structure": "a measured one from the Crystallography Open Database"}, "values": {"electron_frohlich_coupling": 0.487, "electron_polaron_binding_meV": 9.5, "electron_polaron_mass_m_e": 0.29, "hole_frohlich_coupling": 0.802, "hole_polaron_binding_meV": 16, "hole_polaron_mass_m_e": 0.79, "mean_longitudinal_polar_phonon_meV": 20}, "ground_state": {"method": "r²SCAN+rVV10", "program": "dft", "energy_above_hull_meV_per_atom": 0, "magnetic_order": "none"}, "notes_on_the_results": {"notes": ["ε∞ is 12.85 and ε₀ is 21.7, and 1/ε∞ − 1/ε₀, as a mean over directions, is 0.0318. The longitudinal polar modes that screen most lie between 10 and 26 meV.", "Electrons, at Γ: the conductivity mass is 0.26, and α uses ⟨√m⟩² = 0.31. Summed over the polar modes, α is 0.49, and with a mean phonon of 19 meV the length √(ħ/2mω) is 25.3 Å. The polaron is bound by 9.5 meV, and its mass is 0.29. With the band's anisotropy, the coupling adds to the polaron's mass, to first order, as α = 0.57 would in a round band. By direction and band, the masses run from about 0.14 to 1.2 or more, so one mass stands for them only roughly.", "Holes, at Γ: the conductivity mass is 0.64, and α uses ⟨√m⟩² = 0.94, over 2 bands. Summed over the polar modes, α is 0.80, and with a mean phonon of 20 meV the length √(ħ/2mω) is 14.2 Å. The polaron is bound by 16.3 meV, and its mass is 0.79. With the band's anisotropy, the coupling adds to the polaron's mass, to first order, as α = 1.23 would in a round band. By direction and band, the masses run from about 0.18 to 13 or more, so one mass stands for them only roughly.", "Each band within 0.12 eV of an edge is calculated out to 0.4 Å⁻¹ from it, and interpolated smoothly between the calculated directions. The conductivity mass is from the carriers' mean squared speed in those bands, by Boltzmann's weights. Their kT is set to two fifths of the phonons' energy, so that a parabolic band's current would be carried at that energy.", "For the coupling and the range of masses, a band is taken as a parabola in each direction, which understates α and the polaron's mass where it flattens further out. Where it doesn't reach the phonons' energy, the parabola is fitted where it comes nearest to that, and is rough. In the coupling, a split-off band counts by its Boltzmann factor at 300 K, or is left out if it's over 0.04 eV away and flat in some direction. A polaron's mass is the conductivity mass times the factor that Feynman's whole solution gives for the ellipsoid that best fits its band.", "With so narrow a calculated gap, ε∞ and a light band's mass can be far off, and the polarons' values with them.", "The remaining notes are on the crystal's structure and ground state.", "In r²SCAN+rVV10, a gap as narrow as this crystal's is often half the real one, or less."]}, "run_times": {"this_property": ["r²SCAN+rVV10 finite-difference Γ-point phonons with their ground state (48 atoms, 32 k-points): 2.7 h on 16 vCPUs (Intel Xeon).", "r²SCAN DFPT permittivity and Born charges with their ground state (48 atoms, 32 k-points, 720-point k-mesh for the field's response in a reduced basis): 39 min on 32 vCPUs (AMD EPYC).", "r²SCAN+rVV10 single point with band energies (48 atoms, 16 k-points, bands at 56 k-points): 5.8 min on 16 vCPUs (Intel Xeon).", "Together these used 65 vCPU-hours."]}}